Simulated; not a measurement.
{"series": "on α-cristobalite SiO₂(101) with 4.9 single silanols per nm²: first Si(nPr)Cl₃ binds at O–H and loses Cl as HCl; and in this step an H atom takes the grafted group's L, as HL", "what_changes": "which ligand L reacts", "about": "These values are gathered from the members' own records, and the series may have further members that aren't given here. A pair of members is compared in the methods that have both. The methods disagree on it if two put it in opposite orders, each by more than any stated margin, and it's otherwise too close to tell if one is within that margin. Signs are counted likewise. A percentage is null where the mean size is within the margin. Agreement between methods doesn't show that they're right.", "quantities": [{"quantity": "the barrier from the lowest earlier minimum on the surface to the saddle, in eV", "methods_and_checks": ["Plane-wave PAW DFT on slabs in the DFT code, with no zero-point terms. A learned potential proposed the structures, r²SCAN+rVV10 converged them, and any other method is a single point on those. This sort of step hasn't been checked against measurements. Where 17 of our saddles' energies from the gas were set against experiments, mostly for small molecules on silicon and metals, r²SCAN+rVV10 was off by 0.38 eV on average (70% of their mean size), and too low in 16. On the same structures the error was 0.30 eV (55%) in rev-vdW-DF2, 0.28 eV (51%) in RPBE. RPBE has no dispersion term, so can put a state that dispersion binds, as it does a large adsorbed molecule, far too high. The methods' agreement is therefore also counted without it. A value “on a cluster” is a hybrid's on the slab, corrected to the named method on a cluster that is cut from it, and so isn't independent of that hybrid's."], "members": [{"member": "Cl", "note": "Its radical was aimed by rule, with no wider search.", "r²SCAN+rVV10": 0.64, "CCSD(T) on a cluster": 0.97, "HSE06-D3(BJ)": 0.75, "rev-vdW-DF2": 0.44, "RPBE": 0.52, "ωB97M-V": 0.95}, {"member": "nPr", "r²SCAN+rVV10": 1.0, "CCSD(T) on a cluster": 1.26, "HSE06-D3(BJ)": 1.12, "rev-vdW-DF2": 0.85, "RPBE": 0.92, "ωB97M-V": 1.26}], "agreement": {"margin": 0.03, "all methods but CCSD(T) on a cluster and RPBE": {"on_each_member's_sign": {"agree": 2, "disagree": 0}, "on_each_pair's_order": {"agree": 1, "disagree": 0}}, "all methods": {"on_each_member's_sign": {"agree": 2, "disagree": 0}, "on_each_pair's_order": {"agree": 1, "disagree": 0}}, "HSE06-D3(BJ) against r²SCAN+rVV10": {"on_each_member's_sign": {"agree": 2, "disagree": 0}, "on_each_pair's_order": {"agree": 1, "disagree": 0}, "mean_difference": 0.115, "mean_absolute_difference_as_percent_of_the_mean_size": 14.0, "mean_absolute_difference_in_changes_between_members_as_percent_of_their_mean_size": 2.8}, "rev-vdW-DF2 against r²SCAN+rVV10": {"on_each_member's_sign": {"agree": 2, "disagree": 0}, "on_each_pair's_order": {"agree": 1, "disagree": 0}, "mean_difference": -0.175, "mean_absolute_difference_as_percent_of_the_mean_size": 21.3, "mean_absolute_difference_in_changes_between_members_as_percent_of_their_mean_size": 13.9}, "ωB97M-V against r²SCAN+rVV10": {"on_each_member's_sign": {"agree": 2, "disagree": 0}, "on_each_pair's_order": {"agree": 1, "disagree": 0}, "mean_difference": 0.285, "mean_absolute_difference_as_percent_of_the_mean_size": 34.8, "mean_absolute_difference_in_changes_between_members_as_percent_of_their_mean_size": 13.9}, "CCSD(T) on a cluster against r²SCAN+rVV10": {"on_each_member's_sign": {"agree": 2, "disagree": 0}, "on_each_pair's_order": {"agree": 1, "disagree": 0}, "mean_difference": 0.295, "mean_absolute_difference_as_percent_of_the_mean_size": 36.0, "mean_absolute_difference_in_changes_between_members_as_percent_of_their_mean_size": 19.4}, "RPBE against r²SCAN+rVV10": {"on_each_member's_sign": {"agree": 2, "disagree": 0}, "on_each_pair's_order": {"agree": 1, "disagree": 0}, "mean_difference": -0.1, "mean_absolute_difference_as_percent_of_the_mean_size": 12.2, "mean_absolute_difference_in_changes_between_members_as_percent_of_their_mean_size": 11.1}}}, {"quantity": "the largest rise on the whole way from the reactants to the products, any desorption included, in eV", "methods_and_checks": ["Plane-wave PAW DFT on slabs in the DFT code, with no zero-point terms. A learned potential proposed the structures, r²SCAN+rVV10 converged them, and any other method is a single point on those. This sort of step hasn't been checked against measurements. Where 17 of our saddles' energies from the gas were set against experiments, mostly for small molecules on silicon and metals, r²SCAN+rVV10 was off by 0.38 eV on average (70% of their mean size), and too low in 16. On the same structures the error was 0.30 eV (55%) in rev-vdW-DF2, 0.28 eV (51%) in RPBE. RPBE has no dispersion term, so can put a state that dispersion binds, as it does a large adsorbed molecule, far too high. The methods' agreement is therefore also counted without it. A value “on a cluster” is a hybrid's on the slab, corrected to the named method on a cluster that is cut from it, and so isn't independent of that hybrid's."], "members": [{"member": "Cl", "note": "Its radical was aimed by rule, with no wider search.", "r²SCAN+rVV10": 0.64, "CCSD(T) on a cluster": 0.97, "HSE06-D3(BJ)": 0.75, "rev-vdW-DF2": 0.44, "RPBE": 0.56, "ωB97M-V": 0.98}, {"member": "nPr", "r²SCAN+rVV10": 1.0, "CCSD(T) on a cluster": 1.34, "HSE06-D3(BJ)": 1.14, "rev-vdW-DF2": 0.85, "RPBE": 1.02, "ωB97M-V": 1.34}], "agreement": {"margin": 0.03, "all methods but CCSD(T) on a cluster and RPBE": {"on_each_member's_sign": {"agree": 2, "disagree": 0}, "on_each_pair's_order": {"agree": 1, "disagree": 0}}, "all methods": {"on_each_member's_sign": {"agree": 2, "disagree": 0}, "on_each_pair's_order": {"agree": 1, "disagree": 0}}, "HSE06-D3(BJ) against r²SCAN+rVV10": {"on_each_member's_sign": {"agree": 2, "disagree": 0}, "on_each_pair's_order": {"agree": 1, "disagree": 0}, "mean_difference": 0.125, "mean_absolute_difference_as_percent_of_the_mean_size": 15.2, "mean_absolute_difference_in_changes_between_members_as_percent_of_their_mean_size": 8.3}, "rev-vdW-DF2 against r²SCAN+rVV10": {"on_each_member's_sign": {"agree": 2, "disagree": 0}, "on_each_pair's_order": {"agree": 1, "disagree": 0}, "mean_difference": -0.175, "mean_absolute_difference_as_percent_of_the_mean_size": 21.3, "mean_absolute_difference_in_changes_between_members_as_percent_of_their_mean_size": 13.9}, "ωB97M-V against r²SCAN+rVV10": {"on_each_member's_sign": {"agree": 2, "disagree": 0}, "on_each_pair's_order": {"agree": 1, "disagree": 0}, "mean_difference": 0.34, "mean_absolute_difference_as_percent_of_the_mean_size": 41.5, "mean_absolute_difference_in_changes_between_members_as_percent_of_their_mean_size": 0.0}, "CCSD(T) on a cluster against r²SCAN+rVV10": {"on_each_member's_sign": {"agree": 2, "disagree": 0}, "on_each_pair's_order": {"agree": 1, "disagree": 0}, "mean_difference": 0.335, "mean_absolute_difference_as_percent_of_the_mean_size": 40.9, "mean_absolute_difference_in_changes_between_members_as_percent_of_their_mean_size": 2.8}, "RPBE against r²SCAN+rVV10": {"on_each_member's_sign": {"agree": 2, "disagree": 0}, "on_each_pair's_order": {"agree": 1, "disagree": 0}, "mean_difference": -0.03, "mean_absolute_difference_as_percent_of_the_mean_size": 6.1, "mean_absolute_difference_in_changes_between_members_as_percent_of_their_mean_size": 27.8}}}, {"quantity": "the saddle's energy from the gas, in eV", "methods_and_checks": ["Plane-wave PAW DFT on slabs in the DFT code, with no zero-point terms. A learned potential proposed the structures, r²SCAN+rVV10 converged them, and any other method is a single point on those. This sort of step hasn't been checked against measurements. Where 17 of our saddles' energies from the gas were set against experiments, mostly for small molecules on silicon and metals, r²SCAN+rVV10 was off by 0.38 eV on average (70% of their mean size), and too low in 16. On the same structures the error was 0.30 eV (55%) in rev-vdW-DF2, 0.28 eV (51%) in RPBE. RPBE has no dispersion term, so can put a state that dispersion binds, as it does a large adsorbed molecule, far too high. The methods' agreement is therefore also counted without it. A value “on a cluster” is a hybrid's on the slab, corrected to the named method on a cluster that is cut from it, and so isn't independent of that hybrid's."], "members": [{"member": "Cl", "note": "Its radical was aimed by rule, with no wider search.", "r²SCAN+rVV10": 0.6, "CCSD(T) on a cluster": 0.97, "HSE06-D3(BJ)": 0.74, "rev-vdW-DF2": 0.4, "RPBE": 0.56, "ωB97M-V": 0.98}, {"member": "nPr", "r²SCAN+rVV10": 0.99, "CCSD(T) on a cluster": 1.34, "HSE06-D3(BJ)": 1.14, "rev-vdW-DF2": 0.83, "RPBE": 1.02, "ωB97M-V": 1.34}], "agreement": {"margin": 0.03, "all methods but CCSD(T) on a cluster and RPBE": {"on_each_member's_sign": {"agree": 2, "disagree": 0}, "on_each_pair's_order": {"agree": 1, "disagree": 0}}, "all methods": {"on_each_member's_sign": {"agree": 2, "disagree": 0}, "on_each_pair's_order": {"agree": 1, "disagree": 0}}, "HSE06-D3(BJ) against r²SCAN+rVV10": {"on_each_member's_sign": {"agree": 2, "disagree": 0}, "on_each_pair's_order": {"agree": 1, "disagree": 0}, "mean_difference": 0.145, "mean_absolute_difference_as_percent_of_the_mean_size": 18.2, "mean_absolute_difference_in_changes_between_members_as_percent_of_their_mean_size": 2.6}, "rev-vdW-DF2 against r²SCAN+rVV10": {"on_each_member's_sign": {"agree": 2, "disagree": 0}, "on_each_pair's_order": {"agree": 1, "disagree": 0}, "mean_difference": -0.18, "mean_absolute_difference_as_percent_of_the_mean_size": 22.6, "mean_absolute_difference_in_changes_between_members_as_percent_of_their_mean_size": 10.3}, "ωB97M-V against r²SCAN+rVV10": {"on_each_member's_sign": {"agree": 2, "disagree": 0}, "on_each_pair's_order": {"agree": 1, "disagree": 0}, "mean_difference": 0.365, "mean_absolute_difference_as_percent_of_the_mean_size": 45.9, "mean_absolute_difference_in_changes_between_members_as_percent_of_their_mean_size": 7.7}, "CCSD(T) on a cluster against r²SCAN+rVV10": {"on_each_member's_sign": {"agree": 2, "disagree": 0}, "on_each_pair's_order": {"agree": 1, "disagree": 0}, "mean_difference": 0.36, "mean_absolute_difference_as_percent_of_the_mean_size": 45.3, "mean_absolute_difference_in_changes_between_members_as_percent_of_their_mean_size": 5.1}, "RPBE against r²SCAN+rVV10": {"on_each_member's_sign": {"agree": 2, "disagree": 0}, "on_each_pair's_order": {"agree": 1, "disagree": 0}, "mean_difference": -0.005, "mean_absolute_difference_as_percent_of_the_mean_size": 4.4, "mean_absolute_difference_in_changes_between_members_as_percent_of_their_mean_size": 17.9}}}, {"quantity": "the adsorption energy, in eV", "methods_and_checks": ["Plane-wave PAW DFT on slabs in the DFT code, with no zero-point terms. A learned potential proposed the structures, r²SCAN+rVV10 converged them, and any other method is a single point on those. This sort of step hasn't been checked against measurements. Where 17 of our saddles' energies from the gas were set against experiments, mostly for small molecules on silicon and metals, r²SCAN+rVV10 was off by 0.38 eV on average (70% of their mean size), and too low in 16. On the same structures the error was 0.30 eV (55%) in rev-vdW-DF2, 0.28 eV (51%) in RPBE. RPBE has no dispersion term, so can put a state that dispersion binds, as it does a large adsorbed molecule, far too high. The methods' agreement is therefore also counted without it. A value “on a cluster” is a hybrid's on the slab, corrected to the named method on a cluster that is cut from it, and so isn't independent of that hybrid's."], "members": [{"member": "Cl", "note": "Its radical was aimed by rule, with no wider search.", "r²SCAN+rVV10": -0.04, "CCSD(T) on a cluster": 0.0, "HSE06-D3(BJ)": -0.02, "rev-vdW-DF2": -0.04, "RPBE": 0.04, "ωB97M-V": 0.03}, {"member": "nPr", "r²SCAN+rVV10": -0.01, "CCSD(T) on a cluster": 0.09, "HSE06-D3(BJ)": 0.01, "rev-vdW-DF2": -0.02, "RPBE": 0.1, "ωB97M-V": 0.08}], "agreement": {"margin": 0.03, "all methods but CCSD(T) on a cluster and RPBE": {"on_each_member's_sign": {"agree": 0, "disagree": 0, "too_close_to_tell": 2}, "on_each_pair's_order": {"agree": 0, "disagree": 0, "too_close_to_tell": 1}}, "all methods": {"on_each_member's_sign": {"agree": 0, "disagree": 1, "too_close_to_tell": 1}, "on_each_pair's_order": {"agree": 0, "disagree": 0, "too_close_to_tell": 1}}, "HSE06-D3(BJ) against r²SCAN+rVV10": {"on_each_member's_sign": {"agree": 0, "disagree": 0, "too_close_to_tell": 2}, "on_each_pair's_order": {"agree": 0, "disagree": 0, "too_close_to_tell": 1}, "mean_difference": 0.02, "mean_absolute_difference_as_percent_of_the_mean_size": null, "mean_absolute_difference_in_changes_between_members_as_percent_of_their_mean_size": null}, "rev-vdW-DF2 against r²SCAN+rVV10": {"on_each_member's_sign": {"agree": 1, "disagree": 0, "too_close_to_tell": 1}, "on_each_pair's_order": {"agree": 0, "disagree": 0, "too_close_to_tell": 1}, "mean_difference": -0.005, "mean_absolute_difference_as_percent_of_the_mean_size": null, "mean_absolute_difference_in_changes_between_members_as_percent_of_their_mean_size": null}, "ωB97M-V against r²SCAN+rVV10": {"on_each_member's_sign": {"agree": 0, "disagree": 0, "too_close_to_tell": 2}, "on_each_pair's_order": {"agree": 0, "disagree": 0, "too_close_to_tell": 1}, "mean_difference": 0.08, "mean_absolute_difference_as_percent_of_the_mean_size": null, "mean_absolute_difference_in_changes_between_members_as_percent_of_their_mean_size": null}, "CCSD(T) on a cluster against r²SCAN+rVV10": {"on_each_member's_sign": {"agree": 0, "disagree": 0, "too_close_to_tell": 2}, "on_each_pair's_order": {"agree": 0, "disagree": 0, "too_close_to_tell": 1}, "mean_difference": 0.07, "mean_absolute_difference_as_percent_of_the_mean_size": null, "mean_absolute_difference_in_changes_between_members_as_percent_of_their_mean_size": null}, "RPBE against r²SCAN+rVV10": {"on_each_member's_sign": {"agree": 0, "disagree": 1, "too_close_to_tell": 1}, "on_each_pair's_order": {"agree": 0, "disagree": 0, "too_close_to_tell": 1}, "mean_difference": 0.095, "mean_absolute_difference_as_percent_of_the_mean_size": null, "mean_absolute_difference_in_changes_between_members_as_percent_of_their_mean_size": null}}}, {"quantity": "the reaction energy, in eV", "methods_and_checks": ["Plane-wave PAW DFT on slabs in the DFT code, with no zero-point terms. A learned potential proposed the structures, r²SCAN+rVV10 converged them, and any other method is a single point on those. This sort of step hasn't been checked against measurements. Where 17 of our saddles' energies from the gas were set against experiments, mostly for small molecules on silicon and metals, r²SCAN+rVV10 was off by 0.38 eV on average (70% of their mean size), and too low in 16. On the same structures the error was 0.30 eV (55%) in rev-vdW-DF2, 0.28 eV (51%) in RPBE. RPBE has no dispersion term, so can put a state that dispersion binds, as it does a large adsorbed molecule, far too high. The methods' agreement is therefore also counted without it. A value “on a cluster” is a hybrid's on the slab, corrected to the named method on a cluster that is cut from it, and so isn't independent of that hybrid's."], "members": [{"member": "Cl", "note": "Its radical was aimed by rule, with no wider search.", "r²SCAN+rVV10": 0.41, "CCSD(T) on a cluster": 0.48, "HSE06-D3(BJ)": 0.45, "rev-vdW-DF2": 0.2, "RPBE": -0.04, "ωB97M-V": 0.55}, {"member": "nPr", "r²SCAN+rVV10": -0.45, "CCSD(T) on a cluster": -0.29, "HSE06-D3(BJ)": -0.34, "rev-vdW-DF2": -0.6, "RPBE": -1.12, "ωB97M-V": -0.24}], "agreement": {"margin": 0.03, "all methods but CCSD(T) on a cluster and RPBE": {"on_each_member's_sign": {"agree": 2, "disagree": 0}, "on_each_pair's_order": {"agree": 1, "disagree": 0}}, "all methods": {"on_each_member's_sign": {"agree": 1, "disagree": 1}, "on_each_pair's_order": {"agree": 1, "disagree": 0}}, "HSE06-D3(BJ) against r²SCAN+rVV10": {"on_each_member's_sign": {"agree": 2, "disagree": 0}, "on_each_pair's_order": {"agree": 1, "disagree": 0}, "mean_difference": 0.075, "mean_absolute_difference_as_percent_of_the_mean_size": 17.4, "mean_absolute_difference_in_changes_between_members_as_percent_of_their_mean_size": 8.1}, "rev-vdW-DF2 against r²SCAN+rVV10": {"on_each_member's_sign": {"agree": 2, "disagree": 0}, "on_each_pair's_order": {"agree": 1, "disagree": 0}, "mean_difference": -0.18, "mean_absolute_difference_as_percent_of_the_mean_size": 41.9, "mean_absolute_difference_in_changes_between_members_as_percent_of_their_mean_size": 7.0}, "ωB97M-V against r²SCAN+rVV10": {"on_each_member's_sign": {"agree": 2, "disagree": 0}, "on_each_pair's_order": {"agree": 1, "disagree": 0}, "mean_difference": 0.175, "mean_absolute_difference_as_percent_of_the_mean_size": 40.7, "mean_absolute_difference_in_changes_between_members_as_percent_of_their_mean_size": 8.1}, "CCSD(T) on a cluster against r²SCAN+rVV10": {"on_each_member's_sign": {"agree": 2, "disagree": 0}, "on_each_pair's_order": {"agree": 1, "disagree": 0}, "mean_difference": 0.115, "mean_absolute_difference_as_percent_of_the_mean_size": 26.7, "mean_absolute_difference_in_changes_between_members_as_percent_of_their_mean_size": 10.5}, "RPBE against r²SCAN+rVV10": {"on_each_member's_sign": {"agree": 1, "disagree": 1}, "on_each_pair's_order": {"agree": 1, "disagree": 0}, "mean_difference": -0.56, "mean_absolute_difference_as_percent_of_the_mean_size": 130.2, "mean_absolute_difference_in_changes_between_members_as_percent_of_their_mean_size": 25.6}}}]}